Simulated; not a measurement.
{"formula": "Ca6PdBi2", "space_group": "P-62m", "property": "orbital make-up of the electronic states", "method": {"name": "r²SCAN+rVV10, with Löwdin's projections of the states", "program": "our DFT code", "known_error": "In our tests on 61 crystals, our DFT code and VASP agreed within 0.05 eV on a centre and 1 point on a share nine times in ten, but another choice of orbitals often changes a share by 10 to 60% of itself, and typically moves a centre by 0.1 eV, or by 0.3 for an early metal's d and 0.7 for a metal's p."}, "notes": ["Our DFT code projects the states on free atoms' orbitals, made orthogonal by Löwdin's method, and our own script averages over energy, so counts and shares are approximate.", "A shell's centre is the mean energy of the middle 80% of its filled states, over all its element's atoms, and its marks are the means around their 10% and 90% points. Its count includes its share of the bonds, so a formally empty shell has one too.", "Energies are from the Fermi level, and states are counted down to −12 eV, or −17 for Bi 6s and Bi 6p. A shell may have gaps between its marks, so its centre is a mean and needn't be a level. Weight in a distant band can pull a mark far out, and the centre too.", "Densities of states are of both spins, and are converged to about 5%, except beside narrow peaks and in dips. Those at the Fermi level are averaged over about 0.1 eV, so beside a steep edge they take in its tail.", "The empty d shell of Ca is projected on for the shares, and not for the counts.", "The d shell of Ca is wide enough to take in part of the neighbours' states, so its weight at the Fermi level can be too high.", "These states are calculated without spin–orbit coupling, which would split Bi 6p."], "caution": "Some of these results are doubtful; see the notes after them.", "structure": {"cell": {"a": 8.398, "c": 4.525}, "sites": [["Ca", "3f", 0.4061, 0, 0], ["Ca", "3g", 0.757, 0, 0.5], ["Pd", "1a", 0, 0, 0], ["Bi", "2d", "1/3", "2/3", 0.5]], "relaxed_in": "r²SCAN+rVV10", "starting_structure": "a calculated one from the Alexandria database"}, "values": {"filled_shells": {"Pd 4d": {"electrons_per_atom": 9.7, "centre_eV": -2.78, "lower_mark_eV": -3.1, "upper_mark_eV": -2.6}, "Bi 6s": {"electrons_per_atom": 1.9, "centre_eV": -10.93, "lower_mark_eV": -11.1, "upper_mark_eV": -9.2}, "Bi 6p": {"electrons_per_atom": 4.9, "centre_eV": -2.43, "lower_mark_eV": -3.6, "upper_mark_eV": -1.1}}, "states_at_the_fermi_level_per_eV_per_atom": 0.45, "mean_states_per_eV_per_atom_in_ranges_from_the_fermi_level": {"−1.5 to 0 eV": 0.36, "−0.3 to 0 eV": 0.54, "0 to 0.3 eV": 0.36, "0 to 1.5 eV": 0.77}, "shares_at_the_fermi_level_percent": {"Ca 3d": 49, "Bi 6p": 8, "Pd 4d": 1, "the rest": 42}, "states_at_the_fermi_level_per_eV_per_atom_of_its_element": {"Ca 3d": 0.33, "Pd 4d": 0.047, "Bi 6s": 0.006, "Bi 6p": 0.16}}, "ground_state": {"method": "r²SCAN+rVV10", "program": "our DFT code", "energy_above_hull_meV_per_atom": 52, "magnetic_order": "ferromagnetic", "kind_of_order_is_decided_in_this_method": false}, "notes_on_the_results": {"notes": ["Within 1.5 eV of the Fermi level the density of states, per eV and atom and averaged over about 0.1 eV, is highest (1.37) at +0.95 eV. Within 1.5 eV of the Fermi level it is lowest (0.10) at −0.95 eV.", "The rest of the states lies in shells that aren't named, such as most elements' outer s, or in no orbital, as between the atoms. At the Fermi level it is so large that the named shells are a poor description. Most metals' empty p shells aren't projected on, so their neighbours' counts and shares take in part of that weight.", "The remaining notes are on the crystal's structure and ground state.", "The magnetic order is undecided, since a rougher run with opposed spins, which are slight within the atomic spheres, ended near or below parallel spins and wasn't followed up. DFT often gives a metal weak moments that the real one lacks, so this one's may not be real."]}, "run_times": {"this_property": ["Our DFT code, r²SCAN+rVV10 single point with density of states, 2 runs (9 atoms, 200 k-points, 1,215-point k-mesh for the density of states, spin-polarised): 62 to 70 s each on 16 vCPUs (AMD EPYC).", "Of these, the runs added for the analysis of the shells (methods run: r²SCAN+rVV10) used 19 vCPU-minutes.", "Of these, the runs added for the analysis of the Fermi level (methods run: r²SCAN+rVV10) used 17 vCPU-minutes.", "A calculation may also rest on runs that weren't added for it."]}}